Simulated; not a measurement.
{"formula": "Au3In2", "space_group": "P-3m1", "property": "surface energy and work function", "of": {"face": "(1 0 -1 0)", "terminations": ["half a plane of AuIn, with Au at 1.33 Å beneath it as cut", "half a plane of AuIn, with AuIn at 1.33 Å beneath it as cut"]}, "method": {"name": "r²SCAN on a slab", "program": "dft", "known_error": "In our r²SCAN tests, work functions were 0.2 eV too low on average and up to 0.7 (37 faces of 16 crystals), and five elements' mean surface energies within 21% of measurement; compounds' are untested."}, "notes": ["The surface stress is rough: in our test on one face of a metal, it went from 0.8 to 1.9 N/m with the mesh and the thickness.", "The cut leaves half of one plane on each side, and a face that ends in a whole plane can have very different values.", "The cut breaks 20.7 Au–In (2.76 to 3.24 Å), 9.4 Au–Au (2.89 Å) and 5.7 In–In (3.36 Å) bonds per nm², for the two new faces together.", "The slab's two sides differ, so its energy and stress are their means, and any pair of numbers is in the order of the terminations.", "The slab is bare and stoichiometric. A learned potential (PET-OMat) chose its cut and starting positions, from which r²SCAN relaxed it, with its middle held. A reconstruction may have been missed, and no other thickness was tried.", "The values leave out spin–orbit coupling."], "values": {"mean_surface_energy_J_per_m2": 0.82, "work_function_eV": [4.51, 4.37], "mean_tensile_surface_stress_averaged_over_directions_N_per_m": 1.4, "outer_atoms_move_out_from_slab_middle_A": [{"Au": -0.34, "In": -0.22}, {"Au": -0.43, "In": -0.53}]}, "structure": {"cell": {"a": 4.616, "c": 5.748}, "sites": [["Au", "1a", 0, 0, 0], ["Au", "2d", "1/3", "2/3", 0.1944], ["In", "2d", "1/3", "2/3", 0.6786]], "relaxed_in": "r²SCAN", "starting_structure": "a calculated one from the Materials Project", "slab": {"atoms": 40, "thickness_A": 16.0, "surface_cell": {"a": 5.75, "b": 9.23, "gamma": 90.0}}}, "ground_state": {"method": "r²SCAN", "program": "dft", "energy_above_hull_meV_per_atom": 7, "magnetic_order": "none"}, "notes_on_the_results": {"notes": ["Another cut of this face gives 0.78 J/m², as the mean of its two sides.", "Another cut of this face gives 0.81 J/m²."]}, "run_times": {"this_property": ["The learned potential PET-OMat, screening and relaxations of candidate slabs, 3 runs (at most 112 atoms): from 49 s (1 face) to 4.5 min (13 faces) on 16 vCPUs, summing to 6.5 min.", "r²SCAN relaxation in a fixed cell, 5 runs (cell with vacuum): from 15 s (15 atoms, 64 k-points, 4 steps) to 11 min (40 atoms, 28 k-points, 9 steps) on 16 vCPUs (AMD EPYC), summing to 26 min.", "r²SCAN single point, 4 runs: from 13 s (5 atoms, 12×12×12 k-mesh) to 2.0 min (5 atoms, 2,880 k-points) on 4 vCPUs (AMD EPYC), summing to 4.5 min.", "r²SCAN single point, 6 runs: from 34 s (25 atoms, 144 k-points, cell with vacuum) to 2.4 min (40 atoms, 60 k-points, cell with vacuum) on 16 vCPUs, summing to 8.8 min.", "Together these used 11 vCPU-hours.", "These runs were for 5 cuts of its faces together."]}}